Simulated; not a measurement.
{"formula": "BaVWO6", "space_group": "C2", "property": "refractive index and optical absorption", "method": {"name": "r²SCAN+U by independent particles, moved to HSE06's gap, without excitons, local fields, phonons or spin–orbit coupling", "program": "dft", "known_error": "We have no test on magnets, and in our tests on 54 other crystals with direct gaps over 1.2 eV, it missed the refractive index measured below the gap by 3% on average."}, "notes": ["Spin–orbit coupling, which is left out, narrows the band gap by an estimated 0.06 eV, and may move the onsets by as much.", "The onsets share the error of HSE06's gap. In our tests on seven magnetic oxides of Ti or V, HSE06's gap was 0.9 to 2.2 eV wider than the measured one.", "Coordinates of k are in the reciprocal axes of the conventional cell.", "The remaining notes are on the crystal's structure and ground state.", "r²SCAN+U can choose the wrong magnetic order, or give one to a crystal that really has none.", "A U can give moments to a compound with one d electron that really has none, as it does the metal SrVO₃, and VO₂, whose ions really pair."], "caution": "Some of these results are doubtful; see the notes after them.", "structure": {"cell": {"a": 5.1, "b": 9.128, "c": 5.693, "beta": 91.74}, "sites": [["Ba", "2a", 0, 0, 0], ["V", "2b", 0, 0.3397, 0.5], ["W", "2b", 0, 0.6646, 0.5], ["O", "4c", 0.1089, 0.5034, 0.3118], ["O", "4c", 0.2036, 0.8009, 0.3105], ["O", "4c", 0.2041, 0.1997, 0.302]], "relaxed_in": "r²SCAN+U (U = 1 eV on V and 3 eV on W)", "starting_structure": "a calculated one from the Alexandria database"}, "values": {"refractive_index_at_long_wavelengths": 2.03, "electronic_permittivity": 4.14, "refractive_index_at_589_nm": 2.1, "refractive_index_at_589_nm_by_polarisation": {"at 22° from c": 1.97, "along b": 2.12, "at 24° from a": 2.21}, "birefringence_at_long_wavelengths": 0.197, "birefringence_at_589_nm": 0.238, "abbe_number": 16, "onset_of_direct_absorption_at_1_per_μm_eV": 2.94, "onset_above_band_gap_eV": 0.08, "onset_of_direct_absorption_at_10_per_μm_eV": 3.01, "direct_absorption_at_589_nm_per_μm": 0, "efficiency_of_an_ideal_solar_cell_0.5_μm_thick_by_direct_absorption_percent": 4.1}, "ground_state": {"method": "r²SCAN+U", "program": "dft", "energy_above_hull_meV_per_atom": 48, "magnetic_order": "ferromagnetic", "kind_of_order_is_decided_in_this_method": false}, "notes_on_the_results": {"notes": ["Every transition is moved up by 1.56 eV, which makes the least direct gap 2.94 eV, as in HSE06. The band gap in HSE06 is 2.85 eV, and without phonons nothing is absorbed between the two.", "The transition across r²SCAN+U's least direct gap, at a point near k = (0.55, 0, 0.02), is weak: its Kane energy 2|p|²/m is 0.06 eV, as a mean over polarisations. No transition at that point up to 3.0 eV higher has a mean Kane energy of 1 eV. But absorption is strong just above that gap, so the transition across the least direct gap doesn't describe the edge.", "Some polarisation reaches 1 per μm at 2.94 eV, and at 3.02 eV all of them do, a spread of 0.08 eV. The first polarisation lies nearly perpendicular to the bc plane and the last at 8° from c, 86° apart.", "Up to 10 eV, the mean ε₂, smoothed, has peaks of 0.99 at 3.1 eV, 0.23 at 4.2 eV and 5.3 at 7.0 eV.", "Sunlight (AM1.5G) offers 2.7 mA/cm² above the band gap of 2.85 eV, of which a film 500 nm thick on a mirror, with no reflection at its front, absorbs 1.7 by direct transitions. With only the radiative loss of a perfect absorber with that gap, a film's efficiency would be 4.1%. That is as uncertain as the absorption near the edge.", "The shift exceeds the gap that it corrects, so the strength of the absorption near the edge is uncertain. Where that absorption is strong, the index is uncertain too, even at long wavelengths. In a magnet one shift for all transitions is crude, and those within an ion's own shell, which colour many such crystals, are missing. If p, d or f levels of W form a band edge, spin–orbit coupling mixes them, which can brighten a weak or forbidden transition, though not one that parity forbids, and can shrink the spread between polarisations.", "The remaining notes are on the crystal's structure and ground state.", "The magnetic order is undecided, since the lowest states are too close to rank with confidence."]}, "run_times": {"this_property": ["HSE06 single point with band energies (9 atoms, 4×4×4 k-mesh, bands at 4 k-points, spin-polarised): 57 s on 16 vCPUs (AMD EPYC).", "r²SCAN+U single point with independent-particle optics, 2 runs (9 atoms, 320 k-points, spin-polarised): 37 s (1 k-point for the optics, 28 empty bands) and 4.3 min (44 empty bands) on 16 vCPUs (AMD EPYC).", "Together these used 94 vCPU-minutes."]}}